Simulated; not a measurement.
{"formula": "PtAuSn6", "space_group": "C2/m", "property": "Mössbauer parameters", "of": {"nucleus": "119Sn"}, "method": {"name": "r²SCAN", "program": "dft", "known_error": "In our tests its isomer shifts missed 27 measured ones by 0.12 mm/s on average, and its splittings were typically a quarter off, and too large for tin(II)."}, "notes": ["The parameters are for atoms at rest. Velocities are for the γ ray of 23.87 keV. The splitting has the sign of eQVzz, for the excited level's tabulated quadrupole moment Q of −132 mb (Stone, IAEA, INDC(NDS)-0833, 2021). A site's number counts its element's sites in the structure's order.", "The isomer shift is against CaSnO₃ or SnO₂, from the density at the nucleus by a straight line that is fitted to the measured shifts of 27 sites. How well it ranks similar crystals hasn't been tested.", "Spin–orbit coupling is left out, which can move the gradients at and beside Pt, Au and Sn. In our tests it moved some heavy elements' by next to nothing, and Bi's in Bi₂Se₃ by over half.", "Where the asymmetry is near 1, the signs and Vzz's axis say little.", "The remaining notes are on the crystal's structure and ground state.", "r²SCAN puts grey tin, the reference for Sn, about 0.1 eV per atom too far below white tin, the metal (against the real difference in Mehl et al., arXiv:2010.07168). So a metal's formation energy can be about 0.1 eV too high for each Sn atom, as our fit to measured intermetallics also finds, with a wide scatter. That changes its energy above the hull only where elemental Sn is a competing phase."], "structure": {"cell": {"a": 13.33, "b": 9.527, "c": 9.543, "beta": 134.22}, "sites": [["Pt", "4e", 0.25, 0.25, 0], ["Au", "4f", 0.25, 0.25, 0.5], ["Sn", "4i", 0.1427, 0, 0.4937], ["Sn", "4i", 0.1698, 0, 0.8264], ["Sn", "8j", 0.007, 0.3456, 0.6639], ["Sn", "8j", 0.1539, 0.157, 0.1512]], "relaxed_in": "r²SCAN", "starting_structure": "a calculated one from the Alexandria database"}, "values": {"sites": {"Sn1": {"isomer_shift_mm_per_s": 2.4, "quadrupole_splitting_mm_per_s": -0.53, "Vzz_1e21_V_per_m2": 5.78, "asymmetry": 0.79, "Vzz_axis": "at 60° to its shortest bond (to Au)"}, "Sn2": {"isomer_shift_mm_per_s": 2.2, "quadrupole_splitting_mm_per_s": 1.29, "Vzz_1e21_V_per_m2": 13.5, "asymmetry": 0.99}, "Sn3": {"isomer_shift_mm_per_s": 2.29, "quadrupole_splitting_mm_per_s": 0.82, "Vzz_1e21_V_per_m2": -9.8, "asymmetry": 0.17, "Vzz_axis": "towards a neighbouring Pt"}, "Sn4": {"isomer_shift_mm_per_s": 2.29, "quadrupole_splitting_mm_per_s": 0.73, "Vzz_1e21_V_per_m2": -8.75, "asymmetry": 0.11, "Vzz_axis": "towards a neighbouring Pt"}}, "mean_isomer_shift_mm_per_s": 2.29}, "ground_state": {"method": "r²SCAN", "program": "dft", "energy_above_hull_meV_per_atom": 60, "magnetic_order": "none"}, "notes_on_the_results": {"notes": ["At Sn1, a coarser mesh of k-points changes the quadrupole splitting by 0.03 mm/s.", "At Sn2 the asymmetry is so near 1 that the quadrupole splitting and Vzz have no sign.", "By Löwdin's projections, Sn2's valence shell holds 1.53 s and 2.50 p electrons, of which the p orbital along the axis of Vzz holds 0.93 electrons, and the two across it 0.79 each on average; Sn3's valence shell holds 1.56 s and 2.51 p electrons, of which the p orbital along the axis of Vzz holds 0.90 electrons, and the two across it 0.80 each on average; Sn4's valence shell holds 1.56 s and 2.51 p electrons, of which the p orbital along the axis of Vzz holds 0.89 electrons, and the two across it 0.81 each on average. These counts move charge from anions to cations, so they compare only between sites with like neighbours, and to about 0.03 electron. In our tests an imbalance of under 0.2 electron followed the gradient poorly. In a few test crystals an s electron was worth about +3.6 mm/s of shift, and a p electron −0.4."]}, "run_times": {"this_property": ["r²SCAN single point with electric field gradients, 2 runs (16 atoms): 14 s (6×6×6 k-mesh) and 26 s (500 k-points) on 16 vCPUs (AMD EPYC).", "r²SCAN single point (16 atoms, 6×6×6 k-mesh): 49 s on 16 vCPUs (Intel Xeon).", "Together these used 24 vCPU-minutes."]}}